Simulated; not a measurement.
{"formula": "MgPt2Sn2", "space_group": "C2/m", "property": "orbital make-up of the electronic states", "method": {"name": "r²SCAN, with Löwdin's projections of the states", "program": "our DFT code", "known_error": "In our tests on 61 crystals, our DFT code and VASP agreed within 0.05 eV on a centre and 1 point on a share nine times in ten, but another choice of orbitals often changes a share by 10 to 60% of itself, and typically moves a centre by 0.1 eV, or by 0.3 for an early metal's d and 0.7 for a metal's p."}, "notes": ["Our DFT code projects the states on free atoms' orbitals, made orthogonal by Löwdin's method, and our own script averages over energy, so counts and shares are approximate.", "A shell's centre is the mean energy of the middle 80% of its filled states, over all its element's atoms, and its marks are the means around their 10% and 90% points. Its count includes its share of the bonds, so a formally empty shell has one too.", "Energies are from the Fermi level, and states are counted down to −12 eV, or −17 for Sn 5s and Sn 5p. A shell may have gaps between its marks, so its centre is a mean and needn't be a level. Weight in a distant band can pull a mark far out, and the centre too.", "Densities of states are of both spins, and are converged to about 5%, except beside narrow peaks and in dips. Those at the Fermi level are averaged over about 0.1 eV, so beside a steep edge they take in its tail.", "The rest of the states lies in shells that aren't named, such as most elements' outer s, or in no orbital, as between the atoms. Most metals' empty p shells aren't projected on, so their neighbours' counts and shares take in part of that weight.", "These states are calculated without spin–orbit coupling, which would split Pt 5d and Sn 5p."], "values": {"filled_shells": {"Pt 5d": {"electrons_per_atom": 9.2, "centre_eV": -3.45, "lower_mark_eV": -5.2, "upper_mark_eV": -1.9}, "Sn 5s": {"electrons_per_atom": 1.5, "centre_eV": -7.91, "lower_mark_eV": -10.2, "upper_mark_eV": -2.2}, "Sn 5p": {"electrons_per_atom": 2.9, "centre_eV": -3.62, "lower_mark_eV": -7.1, "upper_mark_eV": -0.8}}, "states_at_the_fermi_level_per_eV_per_atom": 0.25, "mean_states_per_eV_per_atom_in_ranges_from_the_fermi_level": {"−1.5 to 0 eV": 0.41, "−0.3 to 0 eV": 0.28, "0 to 0.3 eV": 0.25, "0 to 1.5 eV": 0.31}, "shares_at_the_fermi_level_percent": {"Sn 5p": 38, "Pt 5d": 27, "Sn 5s": 11, "the rest": 24}, "states_at_the_fermi_level_per_eV_per_atom_of_its_element": {"Pt 5d": 0.17, "Sn 5s": 0.07, "Sn 5p": 0.24}}, "structure": {"cell": {"a": 6.43, "b": 7.222, "c": 4.96, "beta": 107.49}, "sites": [["Mg", "2a", 0, 0, 0], ["Pt", "4h", 0, 0.1915, 0.5], ["Sn", "4i", 0.37, 0, 0.7078]], "relaxed_in": "r²SCAN", "starting_structure": "a guess, made by putting other elements into a known structure and scaling its cell"}, "ground_state": {"method": "r²SCAN", "program": "our DFT code", "energy_above_hull_meV_per_atom": 232, "magnetic_order": "none"}, "notes_on_the_results": {"notes": ["Within 1.5 eV of the Fermi level the density of states, per eV and atom and averaged over about 0.1 eV, is highest (0.54) at −1.00 eV. Within 1.5 eV of the Fermi level it is lowest (0.25) at +0.15 eV.", "The remaining notes are on the crystal's structure and ground state.", "Another structure of this formula, one from Alexandria in space group Pmmn, lies 180 meV per atom below the crystal."]}, "run_times": {"this_property": ["Our DFT code, r²SCAN single point with density of states (5 atoms, 8×8×8 k-mesh, 14×14×14 k-mesh for the density of states): 16 s on 16 vCPUs (AMD EPYC)."]}}